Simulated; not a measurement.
{"formula": "La3Ag4In4", "space_group": "Immm", "property": "magnetic ground state among collinear orders", "method": {"name": "r²SCAN", "program": "dft", "known_error": "On metals with no moment on V to Ni or in an f shell in our tests, it told rightly whether a magnet has a net moment or is an antiferromagnet in 4 of 7, gave moments to 7 of 18 that have no magnetic order, and made weak magnets' moments several times too large. Its competing phases and elements may have used any of our builds. Put on one zero, their energies agreed within 0.13 meV per atom in nine of ten, but about one magnetic run in fifty ended in another state."}, "notes": ["The moments are spins alone, and a site's is that within a sphere whose radius is about 0.4 of its atom's shortest bond.", "A label such as La1 counts that element's sites, in the structure's order.", "The polarisation is averaged over about 0.1 eV."], "caution": "Some of these results are doubtful; see the notes after them.", "structure": {"cell": {"a": 4.67, "b": 7.562, "c": 15.762}, "sites": [["La", "2a", 0, 0, 0], ["La", "4j", 0.5, 0, 0.3734], ["Ag", "4h", 0, 0.1888, 0.5], ["Ag", "4i", 0, 0, 0.2157], ["In", "8l", 0, 0.303, 0.3302]], "relaxed_in": "r²SCAN", "starting_structure": "a calculated one from the Alexandria database"}, "values": {"magnetic_order": "ferromagnetic", "kind_of_order_is_decided_in_this_method": false, "net_moment_μB_per_formula_unit": 0.99, "magnetisation_T": 0.042, "site_moments_μB": {"La1": 0.09, "La2": 0.11}, "spin_polarisation_at_fermi_level_percent": 3, "list_of_orders": [{"order": "parallel spins", "energy_meV_per_magnetic_atom": 0}, {"order": "no moments", "energy_meV_per_magnetic_atom": 8.5}]}, "ground_state": {"method": "r²SCAN", "program": "dft", "energy_above_hull_meV_per_atom": 74}, "notes_on_the_results": {"notes": ["By their coarse meshes of k-points, the list's energies can be several meV off.", "The magnetic order is undecided, since the lowest states are too close to rank with confidence. One of them has no moments, and the values are for another. DFT often gives a metal weak moments that the real one lacks, so this one's may not be real.", "No state is clearly lower than this one, of those found from seven collinear starts. The list's distances and energies, per La, are from rougher runs with fewer k-points, on the structure relaxed from parallel spins. With the two compared states relaxed and with the full k-points, the best other state lies 3.6 meV per La higher. One rougher run, whose opposed spins are slight within the atomic spheres, ended 1.8 meV per La below parallel spins, and isn't counted among the other states."]}}